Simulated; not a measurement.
{"formula": "InCr(BO3)2", "space_group": "R-3", "property": "effective masses", "method": {"name": "r²SCAN+U without spin–orbit coupling or phonons, as the bare bands' conductivity masses, averaged over each edge's carriers at 300 K", "program": "The DFT code and BoltzTraP2 26.3.1"}, "notes": ["A carrier's mass is the harmonic mean over directions.", "The distance to the next band is the least at one k-point, among the states within 0.1 eV of the edge.", "A density-of-states mass is that of one band with both spins which would hold as many carriers.", "Spin–orbit coupling on its heavy atoms can change the masses markedly.", "The moments are held in their order, which a real crystal may have lost at 300 K. Another order, even of nearly the same energy, can halve or double a heavy mass.", "These masses can depend strongly on the U, and with the same U two codes differed by a quarter in one of our tests. Real carriers in such a crystal may hop as small polarons, which are left out.", "Coordinates of k are in the reciprocal axes of the conventional cell.", "The remaining notes are on the crystal's structure and ground state.", "In our tests on oxides, the gap in r²SCAN with a U missed measured ones by 0.5 eV on average, and was about as often too wide as too narrow.", "r²SCAN+U can choose the wrong magnetic order, or give one to a crystal that really has none."], "caution": "Some of these results are doubtful; see the notes after them.", "structure": {"cell": {"a": 4.711, "c": 14.91}, "sites": [["In", "3a", 0, 0, 0], ["Cr", "3b", 0, 0, 0.5], ["B", "6c", 0, 0, 0.2443], ["O", "18f", 0.0196, 0.3012, 0.2458]], "relaxed_in": "r²SCAN+U (U = 1 eV on Cr)", "starting_structure": "a calculated one, made by putting other elements into a structure from the Materials Project or the Crystallography Open Database and relaxing it with the learned potential PET-OMat"}, "values": {"electron_mass_mₑ": 5.0, "electron_masses_by_direction_mₑ": {"in the ab plane": 5.2, "along c": 4.6}, "electron_density_of_states_mass_mₑ": 9.9, "effective_density_of_conduction_states_at_300_K_per_cm3": 7.8e+20, "conduction_bottom_at": "near k = (0.43, −0.28, 0.92)", "distance_to_the_next_conduction_band_of_its_spin_eV": 0.09, "distance_to_the_conduction_bottom_of_the_other_spin_eV": 0.48, "hole_mass_mₑ": 3.5, "hole_masses_by_direction_mₑ": {"in the ab plane": 4.1, "along c": 2.6}, "hole_density_of_states_mass_mₑ": 7.3, "effective_density_of_valence_states_at_300_K_per_cm3": 4.9e+20, "valence_top_at": "near k = (0.46, −0.17, 0.75)", "distance_to_the_next_valence_band_of_its_spin_eV": 0.17, "distance_to_the_valence_top_of_the_other_spin_eV": 0.81}, "ground_state": {"method": "r²SCAN+U", "program": "dft", "energy_above_hull_meV_per_atom": 0, "magnetic_order": "ferromagnetic", "kind_of_order_is_decided_in_this_method": false}, "notes_on_the_results": {"notes": ["The remaining notes are on the crystal's structure and ground state.", "The magnetic order is undecided, since the lowest states are too close to rank with confidence.", "The gap depends on the order: in r²SCAN+U and on the same k-points, another state, with opposed spins and no net moment, has a gap that is 0.18 eV wider."], "on_the_method": {"known_error": "We have no test on magnets or on bands as narrow as its electrons' and holes', whose masses depend strongly on the functional and the U, and whose real carriers often hop as small polarons."}}, "run_times": {"this_property": ["r²SCAN+U single point with band energies, 6 runs (10 atoms, 8×8×8 k-mesh, spin-polarised): from 6 s (bands at 2 k-points) to 14 s (bands at 320 k-points) on 16 vCPUs (AMD EPYC), summing to 63 s.", "BoltzTraP2, band interpolation and Boltzmann transport (10 atoms, 6 bands, 450 irreducible k-points): 16 s on 4 vCPUs (Intel Xeon).", "Together these used 18 vCPU-minutes."]}}